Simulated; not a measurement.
{"formula": "Be2C", "space_group": "Fm-3m", "property": "the elastic constants, and the bulk, shear and Young's moduli", "method": {"name": "small strains, starting from the crystal as relaxed in r²SCAN", "program": "our DFT code", "run_in": "r²SCAN", "as_run": ["Our DFT code strained the relaxed crystal, in r²SCAN."], "in_general": "The cell is strained slightly along each independent direction, its atoms are relaxed, and the elastic constants are read from the stresses, in the ground state's own method and magnetic order. The moduli are Hill's means for a dense polycrystal at 0 K. They say how a perfect crystal gives at first, and nothing of when it yields or breaks. Our DFT code, VASP or ABINIT gives the forces and stresses, and our own scripts fit the constants to them. Outside our DFT code they also relax the atoms, and they correct VASP's stress for its cutoff."}, "notes": ["Our DFT code strained the relaxed crystal, in r²SCAN."], "values": {"bulk_modulus_in_GPa": 207, "shear_modulus_in_GPa": 243, "Young's_modulus_in_GPa": 523}, "structure": {"cell": {"a": 4.321}, "sites": [["Be", "8c", 0.25, 0.25, 0.25], ["C", "4a", 0, 0, 0]], "relaxed_in": "r²SCAN", "starting_structure": "a measured one from the Crystallography Open Database"}, "notes_on_the_results": {"notes": ["Elastic constants in GPa (atoms relaxed under strains of about 1%): C₁₁ = 606, C₁₂ = 7.5, C₄₄ = 211.", "A polycrystal, by Hill's mean: bulk modulus 207 GPa, shear modulus 243 GPa, Young's modulus 523 GPa, Poisson's ratio 0.08."]}, "run_times": {"this_calculation": ["Our DFT code, r²SCAN relaxation in a fixed cell for the elastic constants, 2 runs (3 atoms, 10×10×10 k-mesh, 3 steps): 2 to 4 s each on 4 vCPUs."]}}